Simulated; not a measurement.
{"formula": "Cu2O", "space_group": "P2_1/m", "property": "Seebeck coefficient against doping and temperature", "of": {"carriers": "holes"}, "method": {"name": "Boltzmann equation at a constant relaxation time, on r²SCAN's bands with spin–orbit coupling", "program": "The DFT code and BoltzTraP2 26.3.1", "known_error": "In our tests on six undoped semimetals at 300 K, it had the wrong sign in four, and missed the measured coefficients by 9 to 177 μV/K. In later tests with the DFT code on ScAs and WSi₂, whose bands overlap by over 1 eV, it had the right signs, and missed their small coefficients by up to 7 μV/K. Our only test on a doped crystal whose bands overlap by over 0.1 eV in r²SCAN was Cu₃SbSe₄, which is really a semiconductor, and there it missed measured coefficients by up to 340 μV/K."}, "notes": ["BoltzTraP2 interpolated the bands from 587 k-points that symmetry leaves distinct, and misses further points near the edges by about 5 meV.", "Each mass is that of one parabolic band with as many holes and the same conductivity or Seebeck coefficient. Those are of the holes alone, and count the undoped crystal's own among them.", "The values without an axis are for grains of all orientations side by side. In so low a symmetry the axes are the conductivity's principal ones, which are found anew at each doping and temperature.", "While one sign of carrier conducts, the coefficient depends on how the relaxation time changes with energy, and not on its length. The second set of values has scattering in proportion to the density of states, which in doped crystals missed measurements by more, nearly always falling short, and sometimes had the wrong sign. Among undoped semimetals it had the measured sign in CoSi, NbP, NbAs, TaAs and ScAs, but on r²SCAN's bands not in Fe₂VAl.", "Doping only moves the Fermi level in the static crystal's bands, which is crude at 10²¹ per cm³. Phonon drag and polarons are left out, and whether the crystal can be so doped or so heated isn't calculated.", "The remaining notes are on the crystal's structure and ground state.", "r²SCAN binds monovalent Cu in oxides too weakly against divalent Cu and the metal, by about 0.1 eV for each Cu atom in our test against measurement. So it makes Cu₂O unstable against CuO and Cu, though the real one is stable.", "r²SCAN puts Cu's and Ag's filled d levels too high, so such a compound's gap is typically 0.8 to 1.5 eV too narrow, and can close."], "caution": "Some of these results are doubtful; see the notes after them.", "structure": {"cell": {"a": 3.211, "b": 5.191, "c": 4.547, "beta": 99.09}, "sites": [["Cu", "2a", 0, 0, 0], ["Cu", "2d", 0.5, 0, 0.5], ["O", "2e", 0.1433, 0.25, 0.2929]], "relaxed_in": "r²SCAN", "starting_structure": "a calculated one from the Open Quantum Materials Database"}, "values": {"net_doping_per_cm3": [1e+18, 1e+19, 1e+20, 1e+21], "seebeck_coefficient_microvolt_per_K": {"300 K": [1, 3, 12, 48], "600 K": [-7, -4, 19, 78], "900 K": [-12, -9, 20, 99]}, "seebeck_coefficient_with_scattering_by_density_of_states_microvolt_per_K": {"300 K": [-76, -75, -47, 3], "600 K": [-84, -87, -98, -15], "900 K": [-68, -71, -94, -59]}, "seebeck_coefficient_by_axis_microvolt_per_K": {"best conducting": {"300 K": [-21, -21, 29, 30], "600 K": [-34, -34, -29, 57], "900 K": [-35, -34, -20, 82]}, "second": {"300 K": [21, 23, -23, 80], "600 K": [14, 19, 43, 114], "900 K": [1, 5, 39, 126]}, "third": {"300 K": [52, 55, 59, 33], "600 K": [66, 72, 94, 61], "900 K": [61, 67, 104, 87]}}, "conductivity_over_relaxation_time_1e18_per_ohm_m_s": {"300 K": [12, 12, 13, 34], "600 K": [13, 13, 14, 33], "900 K": [15, 15, 15, 32]}, "conductivity_over_relaxation_time_by_axis_1e18_per_ohm_m_s": {"best conducting": {"300 K": [20, 19, 17, 44], "600 K": [21, 21, 18, 43], "900 K": [24, 23, 21, 41]}, "second": {"300 K": [14, 14, 16, 35], "600 K": [15, 15, 17, 34], "900 K": [17, 18, 19, 35]}, "third": {"300 K": [3.2, 3.4, 5.5, 23], "600 K": [3.8, 4.0, 5.7, 22], "900 K": [4.7, 4.8, 6.0, 20]}}, "undoped_seebeck_coefficient_microvolt_per_K": {"300 K": 1, "600 K": -7, "900 K": -12}, "undoped_seebeck_coefficient_with_scattering_by_density_of_states_microvolt_per_K": {"300 K": -77, "600 K": -83, "900 K": -68}, "undoped_seebeck_coefficient_by_axis_microvolt_per_K": {"best conducting": {"300 K": -21, "600 K": -34, "900 K": -35}, "second": {"300 K": 21, "600 K": 14, "900 K": 0}, "third": {"300 K": 52, "600 K": 65, "900 K": 61}}, "undoped_conductivity_over_relaxation_time_1e18_per_ohm_m_s": {"300 K": 12, "600 K": 13, "900 K": 15}, "undoped_conductivity_over_relaxation_time_by_axis_1e18_per_ohm_m_s": {"best conducting": {"300 K": 20, "600 K": 21, "900 K": 24}, "second": {"300 K": 13, "600 K": 15, "900 K": 18}, "third": {"300 K": 3.2, "600 K": 3.8, "900 K": 4.7}}, "undoped_carriers_of_each_sign_per_cm3": {"300 K": 4.4e+19, "600 K": 5.5e+19, "900 K": 7.5e+19}, "fermi_level_below_the_valence_band_top_eV": {"300 K": [0.06, 0.07, 0.13, 0.37], "600 K": [0.04, 0.05, 0.11, 0.35], "900 K": [0.01, 0.01, 0.07, 0.32]}, "conductivity_mass_in_electron_masses": {"300 K": [0.49, 0.5, 0.59, 0.82], "600 K": [0.59, 0.6, 0.65, 0.87], "900 K": [0.7, 0.7, 0.73, 0.94]}, "seebeck_mass_in_electron_masses": {"300 K": [0.6, 0.6, 0.66, 1.6], "600 K": [0.7, 0.7, 0.77, 1.5], "900 K": [0.88, 0.89, 0.95, 1.5]}, "highest_power_factor_over_relaxation_time_1e10_W_per_m_K2_s": {"300 K": 7.8, "600 K": 20, "900 K": 31}, "doping_at_that_power_factor_per_cm3": {"300 K": 1e+21, "600 K": 1e+21, "900 K": 1e+21}, "seebeck_coefficient_at_that_power_factor_microvolt_per_K": {"300 K": 48, "600 K": 78, "900 K": 99}, "overlap_of_these_bands_eV": 0.29}, "ground_state": {"method": "r²SCAN", "program": "dft", "energy_above_hull_meV_per_atom": 162, "magnetic_order": "none"}, "notes_on_the_results": {"notes": ["The undoped crystal's own electrons and holes change the coefficient by 10 μV/K or more up to 10²⁰ per cm³ at 300 K, up to 10²⁰ at 600 K and up to 10²¹ at 900 K, and the second set's often at heavier doping and lower temperature too. Those values, of which some even have their sign reversed, hang on the overlap, and on giving electrons and holes the same relaxation time. r²SCAN can close a real gap. HSE06 gives these bands a gap of 0.35 eV.", "The bands have an overlap of 0.29 eV, against an overlap of 0.29 eV without spin–orbit coupling. A narrow gap or an overlap can change much with the method, and these results with it.", "Within 0.3 eV of their top, the valence bands have maxima at the zone-boundary point k = (0.5, 0, −0.5) (one valley). Here k is in the reciprocal axes of the conventional cell. Valleys with a barrier of under 15 meV between them count as one.", "If the real crystal has a gap, even HSE06 may leave it too narrow or closed, since the structure was relaxed without one, which can move the bonds that set it.", "The undoped values hang on the overlap, and the coefficient above all on the assumption that electrons and holes have the same relaxation time. At 300 K the two sets disagree even in its sign, so the bands alone don't settle it.", "The highest power factor is sought among the dopings of 10¹⁷ to 10²¹ per cm³ that give the coefficient the carriers' own sign, and leave the Fermi level within 0.5 eV of the overlap. At 300, 600 and 900 K it is still rising at one of those limits. At 300, 600 and 900 K its coefficient is under 100 μV/K in size, so the carriers' own conduction of heat would leave a poor thermoelectric.", "The remaining notes are on the crystal's structure and ground state.", "The crystal's relaxation began in space group P2_1 with 6 atoms in the primitive cell, and ended within 0.03 Å of the higher symmetry of space group P2_1/m.", "Another structure of this formula, a measured one (COD 9007497) in space group Pn-3m, lies 136 meV per atom below the crystal."]}, "run_times": {"this_property": ["r²SCAN+SOC single point with band energies, 3 runs (6 atoms, 672 k-points): from 21 s (bands at 204 k-points) to 70 s (bands at 261 k-points) on 16 vCPUs, summing to 2.2 min.", "BoltzTraP2, band interpolation and Boltzmann transport (6 atoms, 6 bands, 587 irreducible k-points): 15 s on 4 vCPUs (AMD EPYC).", "BoltzTraP2, band interpolation and search for valleys (6 atoms, 6 bands, 587 irreducible k-points): 12 s on 4 vCPUs (AMD EPYC).", "Together these used 37 vCPU-minutes."]}}